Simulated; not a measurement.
{"material": "amorphous Sn₅₃Zn₄₀Ge₇ oxide", "family": "amorphous oxide semiconductors", "design": {"base": "Sn", "second": "Zn", "second_percent": 40, "third": "Ge", "third_percent": 7, "fourth": null, "fourth_percent": 0}, "nominal_atomic_percent": {"Ge": 2.69, "O": 61.54, "Sn": 20.38, "Zn": 15.38}, "method": "One cell of this glass, which learned potentials quenched from the melt and DFT then relaxed. One cell's values scatter about the glass's. Springs kept the hot anions from pairing. So fast a quench leaves more disorder than a real glass has, and the composition may really crystallise or unmix. VASP then calculated the cells in r²SCAN+rVV10 at one k-point, without spin. A cell counts as relaxed if no force is over 0.15 eV/Å. A learned potential proposes how the ions follow a strain or a field, and directions in which it slides are pinned. That can leave one cell's modulus a fifth too high. The moduli are Voigt's averages, an upper bound. Neighbours are counted within 1.32 times the cation's usual distance to its three nearest anions, and their means are over the cations. The mean bond length averages each kind of bond's median. The formation energy is from the elements' crystals and molecules, whose runs had their own cutoff and k-meshes, with no correction. The electrons' responses are plain r²SCAN's. ε∞ is from our DFT code, by perturbation theory on a 3×3×3 mesh, with the cells as VASP had relaxed them. The ions' part of κ is VASP's, with Born charges from a finite field at one k-point. The spectrum is VASP's, of independent electrons on a 3×3×3 mesh, with the empty bands raised by HSE06's shift. Tauc's line is fitted where α is 30,000 to 200,000 per cm, and no gap is given where it ends well below the cells' lowest transitions. The index is at 633 nm, from our DFT code's ε∞, with that spectrum's dispersion.", "check_against_measurements": {"summary": "Against measurements on dense films and bulk glasses of oxides and oxynitrides, this method's mean error, and its root-mean-square error in a change, were: density 1% low and 5% (45 cases); Young's modulus 18% low and 21% (29 cases); index 1% high and 3% (34 cases); dielectric constant κ 3% low and 37% (76 cases); Tauc gap 13% low and 23% (31 cases, and 1 with no value). Over amorphous materials of all sorts, they were 1% high and 2% for 50 bond lengths, and 1% high and 13% for 53 coordination numbers. No formation energy or thermal conductivity was compared. Those cases had ε∞ from VASP's finite field at one k-point, so the index and κ with our DFT code's ε∞ haven't been compared with measurements.", "properties": {"density": {"bar": "met", "least_change_taken_as_resolved": "12%"}, "Young's modulus": {"bar": "missed, with an error in a change of 21% (23% among films), against a bar of 11% and 64% for predicting no change", "least_change_taken_as_resolved": "26%"}, "refractive index": {"bar": "missed, with an error in a change of 4.1% among films, against a bar of 3.5% and 19% for predicting no change", "least_change_taken_as_resolved": "7%"}, "dielectric constant κ": {"bar": "missed, with an error in a change of 37% (45% among films), against a bar of 15% and 90% for predicting no change", "least_change_taken_as_resolved": "57%"}, "mean bond length": {"bar": "missed, with an error in a change of 2.7% among films, against a bar of 2% and 22% for predicting no change", "least_change_taken_as_resolved": "4%"}, "mean coordination number": {"bar": "missed, with an error in a change of 13% (15% among films), against a bar of 10% and 69% for predicting no change", "least_change_taken_as_resolved": "17%"}}}, "atoms_in_the_cell": {"Ge": 3, "O": 61, "Sn": 20, "Zn": 15}, "density_g_per_cm3": 6.256, "youngs_modulus_gpa": 108.24, "mean_coordination": 5.316, "mean_bond_length_angstrom": 2.035, "formation_energy_ev_per_atom": -1.706, "static_dielectric_constant": 17.212, "refractive_index": 2.123, "bulk_modulus_gpa": 112.649, "shear_modulus_gpa": 40.392, "electronic_dielectric_constant": 4.28, "hse06_gap_between_levels_at_gamma_ev": 2.389, "failures": [], "structure_from_the_learned_potential": {"cubic_cell_side_angstrom": 10.674, "positions_angstrom": {"Ge": [[6.281, 6.43, 10.336], [0.226, 6.9, 2.434], [2.604, 7.481, 9.1]], "O": [[7.187, 5.265, 5.086], [7.735, 4.709, 7.68], [8.943, 9.934, 4.194], [2.093, 0.868, 6.755], [5.711, 10.662, 9.076], [10.414, 7.458, 4.055], [8.929, 8.879, 9.253], [8.335, 3.332, 10.637], [5.923, 1.836, 1.97], [3.061, 0.932, 3.753], [1.466, 3.525, 3.452], [7.306, 9.91, 6.962], [8.176, 0.629, 1.836], [3.19, 2.627, 0.913], [9.655, 5.459, 2.82], [0.219, 2.251, 5.493], [8.43, 7.674, 6.204], [10.071, 5.11, 5.659], [1.058, 3.891, 7.633], [2.574, 8.821, 4.879], [2.192, 0.213, 1.377], [2.549, 6.032, 5.719], [1.097, 8.397, 9.513], [5.708, 7.973, 6.139], [7.206, 7.623, 3.639], [6.003, 9.702, 0.872], [3.187, 10.596, 9.699], [4.532, 10.567, 6.597], [2.543, 5.822, 8.715], [6.276, 10.491, 4.084], [5.709, 7.031, 1.22], [8.127, 1.786, 5.551], [0.808, 8.506, 6.808], [6.204, 7.384, 8.833], [0.053, 2.804, 1.136], [6.46, 2.341, 7.604], [5.623, 2.351, 10.194], [0.76, 8.733, 2.091], [0.457, 0.499, 3.262], [3.522, 8.378, 7.864], [3.815, 4.832, 2.019], [0.206, 6.421, 0.72], [5.728, 2.525, 4.605], [3.487, 7.668, 10.617], [8.694, 2.993, 3.224], [9.867, 0.13, 7.165], [0.905, 1.4, 9.434], [5.115, 4.964, 6.904], [3.53, 2.835, 8.241], [8.873, 8.317, 1.439], [9.945, 6.519, 8.461], [9.494, 2.669, 8.191], [7.99, 6.071, 0.042], [4.417, 6.398, 3.818], [8.157, 0.905, 9.554], [3.274, 3.552, 5.44], [10.252, 10.647, 0.404], [5.507, 4.877, 10.136], [3.734, 8.848, 2.281], [6.618, 4.549, 2.097], [1.941, 6.403, 2.841]], "Sn": [[5.487, 9.161, 7.823], [0.597, 1.886, 7.467], [3.099, 4.551, 7.26], [2.906, 4.897, 3.968], [9.814, 4.739, 7.572], [7.249, 1.572, 3.531], [9.676, 8.605, 7.48], [9.7, 9.968, 2.264], [6.638, 0.753, 0.248], [9.742, 1.87, 10.366], [1.654, 2.047, 2.105], [6.486, 3.675, 6.059], [8.038, 1.051, 7.485], [3.742, 6.898, 1.843], [2.206, 9.809, 3.168], [7.281, 9.023, 5.065], [5.076, 3.516, 1.125], [9.521, 7.355, 10.339], [1.352, 10.194, 10.337], [8.564, 4.301, 1.661]], "Zn": [[10.198, 3.692, 4.324], [2.478, 9.7, 6.699], [4.721, 0.74, 4.844], [6.676, 6.365, 7.026], [3.044, 1.962, 9.835], [6.267, 5.87, 3.486], [8.873, 6.351, 4.667], [4.71, 1.343, 7.926], [6.949, 8.464, 1.928], [2.172, 1.993, 5.121], [1.093, 7.291, 5.372], [4.163, 9.617, 0.433], [9.903, 0.68, 5.044], [6.824, 3.657, 9.192], [3.986, 7.509, 5.365]]}}, "structure_relaxed_by_dft": {"cubic_cell_side_angstrom": 10.648, "positions_angstrom": {"Ge": [[6.27, 6.414, 10.312], [0.223, 6.892, 2.426], [2.583, 7.445, 9.081]], "O": [[7.178, 5.245, 5.065], [7.736, 4.69, 7.651], [8.903, 9.937, 4.187], [2.094, 0.861, 6.733], [5.688, 10.636, 9.056], [10.379, 7.479, 4.04], [8.9, 8.857, 9.238], [8.29, 3.304, 10.613], [5.889, 1.822, 1.959], [3.049, 0.946, 3.731], [1.455, 3.537, 3.446], [7.282, 9.898, 6.946], [8.147, 0.625, 1.823], [3.163, 2.651, 0.909], [9.635, 5.444, 2.822], [0.213, 2.258, 5.486], [8.412, 7.663, 6.195], [10.073, 5.132, 5.639], [1.064, 3.881, 7.607], [2.552, 8.804, 4.864], [2.193, 0.227, 1.364], [2.546, 6.017, 5.72], [1.074, 8.363, 9.514], [5.697, 7.953, 6.123], [7.209, 7.599, 3.636], [5.997, 9.661, 0.86], [3.173, 10.546, 9.654], [4.516, 10.52, 6.573], [2.541, 5.78, 8.713], [6.258, 10.467, 4.081], [5.699, 7.009, 1.23], [8.09, 1.84, 5.559], [0.825, 8.461, 6.828], [6.194, 7.369, 8.812], [0.04, 2.814, 1.126], [6.43, 2.328, 7.592], [5.584, 2.342, 10.162], [0.77, 8.72, 2.066], [0.449, 0.51, 3.253], [3.512, 8.333, 7.842], [3.818, 4.819, 2.032], [0.219, 6.384, 0.715], [5.699, 2.518, 4.578], [3.473, 7.639, 10.599], [8.68, 2.969, 3.213], [9.844, 0.131, 7.139], [0.901, 1.391, 9.416], [5.126, 4.92, 6.902], [3.504, 2.814, 8.213], [8.871, 8.28, 1.438], [9.931, 6.497, 8.44], [9.475, 2.66, 8.186], [7.983, 6.047, 0.044], [4.413, 6.396, 3.819], [8.136, 0.882, 9.529], [3.285, 3.541, 5.421], [10.223, 10.631, 0.413], [5.481, 4.866, 10.109], [3.733, 8.836, 2.285], [6.608, 4.521, 2.09], [1.934, 6.387, 2.842]], "Sn": [[5.47, 9.128, 7.814], [0.609, 1.884, 7.454], [3.108, 4.538, 7.243], [2.908, 4.894, 3.968], [9.807, 4.727, 7.543], [7.219, 1.566, 3.509], [9.655, 8.597, 7.464], [9.673, 9.944, 2.264], [6.61, 0.745, 0.237], [9.712, 1.866, 10.33], [1.642, 2.062, 2.1], [6.508, 3.641, 6.032], [8.013, 1.055, 7.473], [3.732, 6.888, 1.848], [2.2, 9.795, 3.157], [7.257, 9.002, 5.06], [5.059, 3.507, 1.117], [9.517, 7.328, 10.306], [1.344, 10.168, 10.316], [8.554, 4.284, 1.655]], "Zn": [[10.177, 3.706, 4.307], [2.47, 9.668, 6.69], [4.692, 0.738, 4.827], [6.66, 6.338, 6.992], [3.056, 1.941, 9.817], [6.251, 5.851, 3.469], [8.842, 6.351, 4.637], [4.681, 1.336, 7.877], [6.944, 8.437, 1.927], [2.163, 2.001, 5.103], [1.078, 7.264, 5.364], [4.152, 9.59, 0.433], [9.882, 0.698, 5.022], [6.785, 3.655, 9.15], [3.971, 7.506, 5.361]]}}, "run_times": ["r²SCAN response to a field in our DFT code, 4 runs (99 to 101 atoms): 27 to 31 s each on one H100."]}